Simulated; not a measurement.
{"material": "an amorphous solid of 22.0% Ga, 24.0% Sn, 54.0% Te by atoms", "nominal_atomic_percent": {"Ga": 22.0, "Sn": 24.0, "Te": 54.0}, "how_its_cells_were_made": "A learned potential (a NEP) cooled 6 melts of about 100 atoms (starting temperature 1200 K) at 0.7 K/ps, under 0.3 GPa, and another, PET-MAD, annealed them. VASP, in r²SCAN+rVV10 without spin, then relaxed each glass's atoms and volume at 0 K. The melts were cooled under a load, which was chosen to bring six trial glasses near their measured densities. So fast a quench leaves more disorder than a real glass has, and the composition may really crystallise or unmix.", "cell": "Number 1 of 6. One cell's values scatter about the glass's.", "atoms_in_the_cell": {"Ga": 22, "Sn": 24, "Te": 54}, "structure": {"method": "A learned potential's quench, last relaxed in r²SCAN+rVV10 by our DFT code.", "cubic_cell_side_angstrom": 14.901, "positions_angstrom": {"Ga": [[8.34, 13.87, 13.82], [11.15, 5.3, 1.01], [4.85, 9.79, 1.92], [7.38, 8.34, 9.47], [10.44, 11.93, 1.68], [4.24, 5.96, 2.31], [13.33, 13.51, 9.31], [5.54, 2.41, 11.75], [2.95, 4.06, 9.41], [5.26, 10.64, 10.69], [14.87, 5.24, 8.16], [6.22, 0.81, 1.6], [9.17, 9.78, 11.97], [7.39, 4.78, 14.64], [2.3, 3.99, 13.14], [14.48, 13.01, 1.75], [2.51, 3.82, 5.53], [12.02, 8.07, 2.51], [6.58, 11.46, 2.55], [7.1, 13.88, 10.51], [13.66, 8.61, 6.84], [4.48, 1.52, 4.13]], "Sn": [[9.4, 5.23, 9.9], [10.56, 2.99, 12.92], [2.92, 13.69, 0.22], [4.48, 7.02, 13.61], [13.99, 1.13, 5.85], [12.07, 2.38, 8.95], [12.69, 12.2, 5.09], [13.36, 4.75, 5.94], [8.98, 3.51, 6.25], [4.32, 14.5, 8.39], [0.36, 1.13, 11.5], [12.87, 7.41, 12.71], [4.42, 9.61, 7.07], [6.96, 12.46, 5.05], [12.93, 11.46, 13.19], [1.27, 8.67, 0.51], [7.56, 6.4, 5.88], [14.85, 2.01, 1.01], [9.6, 8.93, 3.61], [1.07, 12.92, 5.91], [10.39, 11.29, 8.71], [10.45, 0.82, 2.54], [0.88, 9.46, 3.58], [1.87, 11.97, 11.15]], "Te": [[12.11, 4.5, 10.93], [11.42, 9.85, 6.39], [2.53, 5.82, 11.3], [11.87, 14.08, 7.22], [13.44, 6.54, 0.61], [6.27, 4.83, 12.3], [11.91, 2.76, 0.76], [6.76, 10.71, 8.54], [9.9, 5.94, 3.18], [13.85, 7.39, 9.14], [4.83, 4.27, 4.29], [2.9, 1.23, 6.16], [9.96, 12.71, 4.14], [2.46, 5.75, 7.3], [10.94, 9.35, 13.82], [7.06, 9.2, 5.19], [7.2, 14.33, 7.99], [13.81, 7.21, 4.55], [9.09, 12.43, 11.67], [4.79, 13.03, 11.63], [7.94, 2.73, 1.24], [3.4, 1.62, 12.94], [11.57, 2.75, 4.98], [0.37, 3.56, 4.08], [2.34, 5.57, 0.52], [0.6, 2.8, 9.0], [0.17, 9.41, 12.84], [12.4, 0.37, 11.08], [12.97, 11.04, 10.12], [0.98, 10.05, 6.53], [1.05, 13.7, 8.88], [9.14, 2.43, 8.95], [6.26, 13.34, 0.42], [6.89, 0.5, 4.19], [6.68, 8.82, 12.1], [7.79, 1.0, 12.13], [0.03, 14.29, 14.39], [14.69, 3.41, 13.25], [13.32, 0.0, 3.17], [9.7, 5.72, 13.74], [3.0, 9.62, 9.91], [5.13, 2.61, 9.16], [4.02, 12.41, 6.02], [10.36, 5.95, 7.17], [8.49, 10.22, 1.14], [10.0, 8.53, 9.83], [12.93, 10.91, 1.64], [3.55, 8.19, 3.69], [10.72, 14.01, 0.04], [6.41, 6.86, 1.16], [6.25, 6.3, 8.45], [1.9, 12.32, 2.76], [3.6, 1.45, 1.65], [3.65, 9.98, 14.47]]}}, "density": {"method": "The volume that VASP's r²SCAN+rVV10 gave after the learned potential's quench.", "known_error": "It was about 4% under the measured density in 32 chalcogenide glasses and films.", "g_per_cm3": 5.66}, "thermal_conductivity": {"method": "Calculated by the harmonic theory of Allen and Feldman, in r²SCAN+rVV10 without spin, by our plane-wave PAW DFT code. That relaxed the cell's atoms again at its volume, to 0.003 eV/Å, and found its force constants by perturbation theory, at 420 eV and Γ. They were interpolated to 4×4×4 wavevectors, with the long-ranged forces of the Born charges. A mode's diffusivity sums its couplings to the others by the heat flux, and we gave that sum's delta function a Gaussian's standard deviation of 0.3 meV, which is four spacings of the lower half of the modes. The modes have Bose–Einstein statistics, and the structure is frozen at every temperature. Anharmonicity, the long free paths of sound waves, any electrons' heat and a film's interfaces are left out.", "known_error": "It usually reads low, and it failed its check on changes. For about 35 chalcogenide glasses and films at room temperature, it gave a median of about 0.75 of the measured value, and 0.6 to 1.15 for eight in ten. Most bulk selenides read about 0.7, as did Ge₂Sb₂Te₅, the best-measured film, while one laboratory's films and two Te-rich glasses mostly read high. It followed the changes among bulk Ge–Ga–Se glasses, but among like tellurides it did worse than assuming none. Other temperatures are unchecked, and many such glasses soften or crystallise below 600 K.", "at_300_k_w_per_m_k": 0.164, "along_x_y_and_z_at_300_k_w_per_m_k": [0.162, 0.168, 0.162], "by_temperature_w_per_m_k": {"100 K": 0.153, "150 K": 0.16, "200 K": 0.162, "250 K": 0.163, "300 K": 0.164, "400 K": 0.165, "500 K": 0.165, "600 K": 0.165}}, "dielectric_response": {"method": "Perturbation theory in r²SCAN+rVV10 by our DFT code, on one shifted k-point, with the ions' part from the harmonic modes at Γ. One soft mode can dominate that part in a cell.", "known_error": "These weren't checked against measurements, and defect levels in a quenched cell's gap can inflate them. In 99 chalcogenide cells the electronic constant was a median 6% above that of a method in VASP, and the static one 9%. In this cell, the program warned that the k-points may be too few for this response.", "electronic_dielectric_constant": 16.0, "static_dielectric_constant": 35.5, "mean_born_charges_e": {"Ga": 2.55, "Sn": 3.18, "Te": -2.45}}, "run_times": ["r²SCAN+rVV10 relaxation, perturbation theory with a field and Allen–Feldman sums in our DFT code (100 atoms): 4,066 s on 16 vCPUs (AMD EPYC)."]}